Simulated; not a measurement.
{"formula": "Ti5N3H2", "space_group": "R-3m", "property": "optical response and colour of a metal", "method": {"name": "r²SCAN", "program": "dft", "known_error": "In our tests on 21 metals, its reflectance near 633 nm missed the measured one by 4 percentage points in the median, but by 19 to 28 in copper, TiN and AuAl₂, and in an earlier test by 38 in VN."}, "notes": ["The spectrum is that of independent particles, without local fields or spin–orbit coupling. The free electrons' damping isn't calculated, but taken as 0.1 eV. The transitions between bands are smeared by 0.1 eV, and their lifetimes, which would smooth peaks and dips, are left out.", "A reflectance is a flat surface's at normal incidence, and the colour is that of its mirror reflection in daylight. They and ε are means over polarisations. The film is free-standing and has that mean ε, and the sunlight is AM1.5G. The sphere is far smaller than the wavelength, and a value for a range is a mean over photon energy.", "The lowest plasmon is taken as the first energy at which ε₁ rises through zero with an ε₂ under 2, or under 5 if that zero is sharp. The strongest peak of energy loss can lie far higher."], "values": {"unscreened_plasma_energy_of_free_electrons_eV": 2.88, "least_unscreened_plasma_energy_over_polarisations_eV": 2.73, "polarisation_of_plasmon_and_onset": "none, as they are those of the mean ε", "lowest_plasmon_eV": 4.45, "interband_onset_eV": null, "width_of_clear_window_above_plasmon_eV": 0.0, "reflectance_percent": {"450 nm": 58, "550 nm": 60, "633 nm": 62, "650 nm": 61}, "permittivity_at_633_nm": {"ε1": -3.9, "ε2": 27}, "interband_ε2": {"0.5 eV": 94, "0.75 eV": 51, "1 eV": 30, "1.25 eV": 32, "1.5 eV": 30, "2 eV": 26, "3 eV": 9.8, "5 eV": 4.8}, "plasmonic_quality_−ε1/ε2_at_633_nm": 0.14, "colour_CIELAB": {"L*": 82, "a*": 0, "b*": 2, "C*": 2}, "sunlight_absorbed_by_an_opaque_piece_percent": 39, "daylight_through_a_10_nm_film_percent": 20, "width_of_hyperbolic_range_eV": 0.0, "absorption_of_a_small_sphere_in_water_um2_per_um3": {"400 to 700 nm": 17, "700 to 1350 nm": 4.5}, "mean_interband_ε2_from_800_to_2500_nm": 43}, "structure": {"cell": {"a": 2.989, "c": 36.348}, "sites": [["Ti", "3a", 0, 0, 0], ["Ti", "6c", 0, 0, 0.1983], ["Ti", "6c", 0, 0, 0.3986], ["N", "3b", 0, 0, 0.5], ["N", "6c", 0, 0, 0.2995], ["H", "6c", 0, 0, 0.0997]], "relaxed_in": "r²SCAN", "starting_structure": "a calculated one, made by putting other elements into a structure from the Materials Project or the Crystallography Open Database and relaxing it with the learned potential PET-OMat"}, "ground_state": {"method": "r²SCAN", "program": "dft", "energy_above_hull_meV_per_atom": 59, "magnetic_order": "none"}, "notes_on_the_results": {"notes": ["The free electrons' plasma energy is 2.88 eV (3.0 across c and 2.7 along c). The mean ε₁ first rises through zero at 0.34 eV, but with an ε₂ of 120 that is too damped to count as a plasmon. The lowest zero that is sharp, or has little loss, is the plasmon at 4.45 eV. By axis, the lowest plasmons are: 4.40 eV (a zero at 0.38 eV is too damped) across c and none under 8 eV (a zero at 0.24 eV is too damped) along c.", "The mean ε₂ of the transitions between bands is already over 1 at 0.3 eV, the lowest energy that is looked at, so no onset is given. It is over 1 at the plasmon, so no clear window, in which it would stay under 1, opens there.", "At 633 nm, depending on the polarisation, it reflects 61% across c and 65% along c, a contrast of 4 points.", "Between 0.5 and 5 eV, a small sphere of it in water absorbs with its most prominent peak at 4.24 eV, where its cross-section for each volume is 88 μm² per μm³ and ε is −1.4 + 3.9i for the polarisation that absorbs most. The sphere's plasmon needs ε₁ near −3.5 and a small ε₂.", "From 1.27 eV to 1.94 eV, ε₁ is negative for one polarisation and positive for another, and that is the widest of several such stretches. But to count as hyperbolic it has to be larger in size than ε₂ in both, and no such range is 0.05 eV wide. Within that stretch it comes nearest at 1.76 eV, where ε is 5.2 + 27i across c and −13 + 30i along c."]}, "run_times": {"this_property": ["r²SCAN single point with independent-particle optics (10 atoms, 675 k-points, 97 bands, k·p interpolation between the k-points): 72 s on 4 vCPUs (Intel Xeon)."]}}